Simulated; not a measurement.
{"formula": "La8RuRh2Pt", "space_group": "P2/m", "property": "plasma frequency and Fermi velocity", "method": {"name": "r²SCAN", "program": "The DFT code and BoltzTraP2 26.3.1", "known_error": "In our tests on 28 metals, its plasma frequencies missed the measured ones by 13% in the median and were mostly too high, most of all in the magnets Fe and FeSn, at 1.7 and 2.6 times the measured."}, "notes": ["BoltzTraP2 interpolated the bands from 2896 irreducible k-points. The sums over the Fermi surface are at 300 K, without spin–orbit coupling. The plasma frequency is Drude's, unscreened. All electrons are taken to have one mean free path λ, which isn't calculated. Correlations that make electrons heavier are left out."], "structure": {"cell": {"a": 6.802, "b": 8.594, "c": 6.838, "beta": 90.04}, "sites": [["La", "2m", 0.2758, 0, 0.6705], ["La", "2n", 0.2831, 0.5, 0.663], ["La", "4o", 0.2205, 0.2405, 0.1686], ["Ru", "1a", 0, 0, 0], ["Rh", "2l", 0.5, 0.2501, 0.5], ["Pt", "1b", 0, 0.5, 0]], "relaxed_in": "r²SCAN", "starting_structure": "a calculated one from the Alexandria database"}, "values": {"plasma_frequency_eV": 2.48, "rms_fermi_velocity_1e5_m_per_s": 3.01, "resistivity_times_mean_free_path_1e-16_ohm_m2": 25.8, "lowest_plasma_frequency_eV": 2.38, "highest_plasma_frequency_eV": 2.65, "resistivity_times_mean_free_path_along_best_axis_1e-16_ohm_m2": 23.0, "resistivity_times_mean_free_path_along_worst_axis_1e-16_ohm_m2": 27.6}, "ground_state": {"method": "r²SCAN", "program": "dft", "energy_above_hull_meV_per_atom": 38, "magnetic_order": "none"}, "notes_on_the_results": {"notes": ["The plasma frequency is 2.65 eV at 11° from [10−1], 2.40 along b and 2.38 at 11° from [101], with a root mean square of 2.48. On their own k-mesh, these sums have 0.87 states per eV and atom at the Fermi level.", "The resistivity times λ is 23.0 × 10⁻¹⁶ Ω m² at 12° from [10−1], 27.4 along b and 27.6 at 12° from [101], with a harmonic mean of 25.8."]}, "run_times": {"this_property": ["r²SCAN single point with band energies, 11 runs (12 atoms, 108 k-points): from 18 s (bands at 65 k-points) to 84 s (bands at 965 k-points) on 16 vCPUs (AMD EPYC), summing to 9.8 min.", "BoltzTraP2, band interpolation and Boltzmann transport, 5 runs (12 atoms, 9 bands): from 2 s (150 irreducible k-points) to 46 s (2,896 irreducible k-points) on 4 vCPUs (AMD EPYC), summing to 61 s.", "Together these used 2.7 vCPU-hours."]}}